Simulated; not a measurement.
{"formula": "AgAlCr4Se8", "space_group": "F-43m", "property": "lattice thermal conductivity", "of": {"temperature_K": 600}, "method": {"name": "the phonons' Boltzmann equation with three-phonon, four-phonon and isotope scattering but none by spins, and wave-like tunnelling between branches, on forces from r²SCAN", "program": "The DFT code, phono3py 4.13 and FourPhonon 1.3, with our own scripts for the force constants", "known_error": "In our test of r²SCAN near 300 K on 44 crystals that are bonded in three dimensions, it lay typically 13% above single crystals' measured values and 50% above polycrystals', and one in ten was off by a factor of 2. None of those was a metal or a magnet, or held hydrogen."}, "notes": ["The crystal is taken as perfectly ordered, and any mixing of its elements on one kind of site, as in a solid solution, would usually lower the conductivity, and greatly if their masses differ widely.", "The conductivity is a mean over directions, for the perfect lattice as it is at 0 K, whether or not that survives to this temperature.", "The force constants were fitted to the forces in 56 randomly displaced supercells, with Born charges found by perturbation theory with PBEsol+U, on the crystal as relaxed in that, with a U of 2.8 eV on Cr.", "The forces are those of the ferromagnetic state that was calculated, at 0 K. Heat that the spins carry is left out, and so is their scattering of phonons. That scattering would lower the lattice's part, above all where the spins are disordered. In our test at 300 K, MnF₂, MnO and MnTe, and NiO and Fe₂O₃ with a U, came out at 0.7 to 1.4 times their measured conductivities, but Cr₂O₃ at 3.4 times.", "The strongest bonds set the cubic forces' share, which says little of a loosely held atom.", "The carriers' medians are weighted by the heat that each mode carries, and that of the free path needn't be the product of the other two. These medians follow whichever modes still carry the heat, so more scattering can raise them.", "Branches are counted from the lowest at each wavevector.", "The phonons' mesh has 729 wavevectors, and a listed mode's share of the heat is that of all its equivalent wavevectors together. The modes nearest Γ also stand for the longer waves that the mesh misses, so their shares, and those of the lowest frequencies, depend on the mesh.", "Tunnelling between branches is in the conductivity, and is left out of the shares of the heat and of the medians.", "An element's sites are numbered in the order in which the structure lists them.", "The heat capacity and the diffusivity too are the vibrations' alone.", "Wavevectors q are in the reciprocal axes of the conventional cell.", "The remaining notes are on the crystal's structure and ground state.", "r²SCAN can choose the wrong magnetic order, or give one to a crystal that really has none."], "caution": "The crystal's structure or ground state is in some doubt; see the notes after the results.", "structure": {"cell": {"a": 10.638}, "sites": [["Ag", "4a", 0, 0, 0], ["Al", "4c", 0.25, 0.25, 0.25], ["Cr", "16e", 0.6285, 0.6285, 0.6285], ["Se", "16e", 0.3825, 0.3825, 0.3825], ["Se", "16e", 0.8615, 0.8615, 0.8615]], "relaxed_in": "r²SCAN", "starting_structure": "a calculated one, made by putting other elements into a structure from the Materials Project or the Crystallography Open Database and relaxing it with the learned potential PET-OMat"}, "values": {"conductivity_W_per_m_K": 2.6, "isotopically_pure_conductivity_W_per_m_K": 2.7, "conductivity_in_100_nm_grains_W_per_m_K": 1.6, "frequency_below_which_heat_is_carried_in_100_nm_grains_cm-1": {"50%": 44, "90%": 124}, "percent_of_heat_by_the_lowest_three_branches_in_100_nm_grains": 76, "lattice_thermal_diffusivity_mm2_per_s": 1.4, "isochoric_heat_capacity_MJ_per_m3_K": 1.89, "heat_carriers": {"median_free_path_nm": 70, "median_speed_km_per_s": 2.2, "median_lifetime_ps": 25, "percent_of_heat_capacity_that_carries_half_the_heat": 0.38}, "frequency_below_which_heat_is_carried_cm-1": {"50%": 29, "90%": 95}, "percent_of_heat_by_frequency_cm-1": {"0 to 20": 19, "20 to 40": 44, "40 to 60": 21, "60 to 80": 4, "80 to 100": 3, "100 to 120": 3, "120 to 140": 3, "over 140": 3}, "percent_of_heat_by_branch": {"1": 26, "2": 31, "3": 30, "4": 1, "5": 0, "6": 1, "7 to 42": 11}, "modes_that_carry_the_most_heat": [{"branch": 3, "at": "q = (1/9, 1/9, 1/9)", "equivalent_wavevectors": 8, "frequency_cm-1": 29, "speed_km_per_s": 4.7, "lifetime_ps": 54, "percent_of_heat": 13.4}, {"branch": 1, "at": "q = (1/9, 1/9, 1/9)", "equivalent_wavevectors": 8, "frequency_cm-1": 14, "speed_km_per_s": 2.2, "lifetime_ps": 110, "percent_of_heat": 6.0}, {"branch": 2, "at": "q = (1/9, 1/9, 1/9)", "equivalent_wavevectors": 8, "frequency_cm-1": 14, "speed_km_per_s": 2.2, "lifetime_ps": 110, "percent_of_heat": 6.0}, {"branch": 2, "at": "q = (1/3, 1/9, 1/9)", "equivalent_wavevectors": 24, "frequency_cm-1": 28, "speed_km_per_s": 2.2, "lifetime_ps": 38, "percent_of_heat": 4.5}, {"branch": 1, "at": "q = (1/3, 1/9, 1/9)", "equivalent_wavevectors": 24, "frequency_cm-1": 27, "speed_km_per_s": 2.4, "lifetime_ps": 31, "percent_of_heat": 4.3}, {"branch": 2, "at": "q = (2/9, 2/9, 0)", "equivalent_wavevectors": 12, "frequency_cm-1": 25, "speed_km_per_s": 2.5, "lifetime_ps": 52, "percent_of_heat": 4.3}, {"branch": 3, "at": "q = (1/3, 1/9, 1/9)", "equivalent_wavevectors": 24, "frequency_cm-1": 51, "speed_km_per_s": 4.0, "lifetime_ps": 11, "percent_of_heat": 4.2}, {"branch": 3, "at": "q = (2/9, 0, 0)", "equivalent_wavevectors": 6, "frequency_cm-1": 31, "speed_km_per_s": 4.3, "lifetime_ps": 25, "percent_of_heat": 3.7}], "heat_capacity_weighted_anharmonic_linewidth_percent_of_frequency": 2.4, "cubic_forces_at_classical_thermal_displacements_percent_of_harmonic": 24, "four_phonon_percent_of_heat_carrying_phonons_scattering": 13, "tunnelling_percent_of_conductivity": 8}, "ground_state": {"method": "r²SCAN", "program": "dft", "energy_above_hull_meV_per_atom": 0, "magnetic_order": "ferromagnetic"}, "notes_on_the_results": {"notes": ["The conductivity would be 14% higher without four-phonon scattering, and unchanged in the relaxation-time approximation.", "Our own correction for the longest sound waves, which phono3py's mesh samples poorly, gives 17% of the conductivity.", "The grains' walls are taken to scatter every phonon. The conductivity in grains includes 0.20 W/(m K) of tunnelling, which was calculated again with the walls' scattering added to the modes' widths.", "Tunnelling isn't calculated again for the mean values without four-phonon scattering and with one isotope of each element, but is held at 0.21 W/(m K).", "By the fitted force constants, the lowest optical mode at Γ is 79 cm⁻¹, with 65% of its kinetic energy on Ag and 29% on Se (17% on Se2 and 12% on Se1); and the lowest mode of the waves that double the cell, at L, is 46 cm⁻¹, moving the atoms mostly across the wavevector, with 57% of its kinetic energy on Se (37% on Se2 and 20% on Se1), 23% on Ag and 20% on Cr. A mode can be low because its atoms are heavy, so these shares needn't show which atom is held most loosely.", "A separate calculation of its harmonic spectrum, by frozen waves, found no imaginary mode at its own wavevectors.", "The remaining notes are on the crystal's structure and ground state.", "Without a U, the gap in r²SCAN of a compound with moments on an open d shell can be several times too narrow."]}, "run_times": {"this_property": ["Drawing of randomly displaced supercells: 1 s on 4 vCPUs (AMD EPYC).", "r²SCAN single point, 60 runs (spin-polarised): from 22 s (42 atoms, 9 k-points) to 1.7 min (70 atoms, 12 k-points) on 16 vCPUs (AMD EPYC), summing to 48 min.", "PBEsol+U single point, 9 runs (14 atoms, spin-polarised): from 7 s (16 k-points, light settings) to 38 s (5×5×5 k-mesh) on 4 vCPUs, summing to 3.5 min.", "PBEsol+U relaxation (14 atoms, 4×4×4 k-mesh, spin-polarised, 5 steps): 24 s on 4 vCPUs (AMD EPYC).", "PBEsol+U search for the lowest filling of the orbitals (14 atoms, 2×2×2 k-mesh, spin-polarised, light settings): 16 s on 4 vCPUs (Intel Xeon).", "PBEsol+U single point with band energies, 3 runs (14 atoms, 5×5×5 k-mesh, spin-polarised): from 21 s (bands at 6 k-points) to 47 s (bands at 33 k-points) on 4 vCPUs (Intel Xeon), summing to 98 s.", "PBEsol+U DFPT permittivity and Born charges with their ground state (14 atoms, 5×5×5 k-mesh, further k-points of its own for the field's response, spin-polarised): 55 s on 16 vCPUs (AMD EPYC).", "phono3py and FourPhonon, phonon Boltzmann transport with three-phonon scattering and randomly sampled four-phonon processes, after a fit of force constants to given forces (14 atoms, 729 three-phonon q-points): 94 s on 16 vCPUs (Intel Xeon).", "Together these used 14 vCPU-hours."]}}